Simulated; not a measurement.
{"formula": "V2Os3Si2", "space_group": "R3m", "property": "Bader charges", "method": {"name": "r²SCAN, with Bader's analysis of the density", "program": "our DFT code", "known_error": "In our tests on over 100 crystals, our DFT code's and VASP's mean charges of an element differed by 0.01 e in the median, and by about 0.3 e at most, in perchlorates, where our DFT code's match a calculation with all the electrons."}, "notes": ["Sites are numbered by element in the order of the structure's list, and are given only where an element's atoms differ by 0.05 e or more.", "A Bader charge is not an oxidation state: in a salt it's usually smaller, and in an alloy it also counts how the atoms share the space.", "Our own script averages the atoms' charges, and gives any maximum of the density on a bond between two like atoms of a non-metal or metalloid to those atoms.", "Electrons between the atoms, as in an electride, count as an atom's unless the density has a maximum there.", "The values leave out spin–orbit coupling."], "caution": "The crystal's structure or ground state is in some doubt; see the notes after the results.", "structure": {"cell": {"a": 4.128, "c": 20.169}, "sites": [["V", "3a", 0, 0, 0], ["V", "3a", 0, 0, 0.4879], ["Os", "3a", 0, 0, 0.1195], ["Os", "3a", 0, 0, 0.6181], ["Os", "3a", 0, 0, 0.8693], ["Si", "3a", 0, 0, 0.2524], ["Si", "3a", 0, 0, 0.7391]], "relaxed_in": "r²SCAN", "starting_structure": "a calculated one from the Open Quantum Materials Database"}, "values": {"mean_charges_e": {"V": 1.26, "Os": -1.24, "Si": 0.59}, "charges_of_unlike_sites_e": {"Os1": -1.36, "Os2": -1.5, "Os3": -0.85, "Si1": 0.71, "Si2": 0.47}, "mean_basin_volumes_Å3": {"V": 9.2, "Os": 18.9, "Si": 12.0}}, "ground_state": {"method": "r²SCAN", "program": "our DFT code", "energy_above_hull_meV_per_atom": 10, "magnetic_order": "none"}, "notes_on_the_results": {"notes": ["The remaining notes are on the crystal's structure and ground state.", "The ground state's bands, in r²SCAN, touch or overlap only slightly, and that functional can close a real gap."]}, "run_times": {"this_property": ["Our DFT code, r²SCAN single point with Bader charges (7 atoms, 864 k-points): 65 s on 4 vCPUs (Intel Xeon)."]}}